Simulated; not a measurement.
{"series": "exchange with a surface group, as the reaction changes (crystal: Si; face: (001)-2×1; cover of the other sites: Cl; strain: strained by −3.0% in its plane; at a surface Si atom)", "what_changes": "the reaction", "about": "These values are gathered from the members' own records, and the series may have further members that aren't given here. A pair of members is compared in the methods that have both. The methods disagree on it if two put it in opposite orders, each by more than any stated margin, and it's otherwise too close to tell if one is within that margin. Signs are counted likewise. A percentage is null where the mean size is within the margin. Agreement between methods doesn't show that they're right.", "quantities": [{"quantity": "the barrier from the lowest earlier minimum on the surface to the saddle, in eV", "methods_and_checks": ["Plane-wave PAW DFT on slabs in the DFT code, with no zero-point terms. A learned potential proposed the structures, r²SCAN+rVV10 converged them, and any other method is a single point on those. This sort of step hasn't been checked against measurements. Where 17 of our saddles' energies from the gas were set against experiments, mostly for small molecules on silicon and metals, r²SCAN+rVV10 was off by 0.38 eV on average (70% of their mean size), and too low in 16. On the same structures the error was 0.30 eV (55%) in rev-vdW-DF2, 0.28 eV (51%) in RPBE. RPBE has no dispersion term, so can put a state that dispersion binds, as it does a large adsorbed molecule, far too high. The methods' agreement is therefore also counted without it. A value “on a cluster” is a hybrid's on the slab, corrected to the named method on a cluster that is cut from it, and so isn't independent of that hybrid's."], "members": [{"member": "GeH₄(g) + Cl* → H* + GeH₃Cl(g)", "note": "Its own record lists a doubt.", "r²SCAN+rVV10": 1.77, "CCSD(T) on a cluster": 1.92, "HSE06-D3(BJ)": 1.71, "rev-vdW-DF2": 1.64, "RPBE": 2.24, "ωB97M-V": 1.82}, {"member": "H₂(g) + Cl* → H* + HCl(g)", "r²SCAN+rVV10": 2.1, "CCSD(T) on a cluster": 2.43, "HSE06-D3(BJ)": 2.15, "rev-vdW-DF2": 2.04, "RPBE": 2.18, "ωB97M-V": 2.37}, {"member": "SiH₄(g) + Cl* → H* + SiH₃Cl(g)", "note": "Its own record lists a doubt.", "r²SCAN+rVV10": 1.65, "CCSD(T) on a cluster": 1.82, "HSE06-D3(BJ)": 1.61, "rev-vdW-DF2": 1.59, "RPBE": 2.14, "ωB97M-V": 1.75}], "agreement": {"margin": 0.03, "all methods but CCSD(T) on a cluster and RPBE": {"on_each_member's_sign": {"agree": 3, "disagree": 0}, "on_each_pair's_order": {"agree": 3, "disagree": 0}}, "all methods": {"on_each_member's_sign": {"agree": 3, "disagree": 0}, "on_each_pair's_order": {"agree": 2, "disagree": 1}}, "HSE06-D3(BJ) against r²SCAN+rVV10": {"on_each_member's_sign": {"agree": 3, "disagree": 0}, "on_each_pair's_order": {"agree": 3, "disagree": 0}, "mean_difference": -0.0167, "mean_absolute_difference_as_percent_of_the_mean_size": 2.7, "mean_absolute_difference_in_changes_between_members_as_percent_of_their_mean_size": 24.4}, "rev-vdW-DF2 against r²SCAN+rVV10": {"on_each_member's_sign": {"agree": 3, "disagree": 0}, "on_each_pair's_order": {"agree": 3, "disagree": 0}, "mean_difference": -0.0833, "mean_absolute_difference_as_percent_of_the_mean_size": 4.5, "mean_absolute_difference_in_changes_between_members_as_percent_of_their_mean_size": 15.6}, "ωB97M-V against r²SCAN+rVV10": {"on_each_member's_sign": {"agree": 3, "disagree": 0}, "on_each_pair's_order": {"agree": 3, "disagree": 0}, "mean_difference": 0.14, "mean_absolute_difference_as_percent_of_the_mean_size": 7.6, "mean_absolute_difference_in_changes_between_members_as_percent_of_their_mean_size": 48.9}, "CCSD(T) on a cluster against r²SCAN+rVV10": {"on_each_member's_sign": {"agree": 3, "disagree": 0}, "on_each_pair's_order": {"agree": 3, "disagree": 0}, "mean_difference": 0.217, "mean_absolute_difference_as_percent_of_the_mean_size": 11.8, "mean_absolute_difference_in_changes_between_members_as_percent_of_their_mean_size": 40.0}, "RPBE against r²SCAN+rVV10": {"on_each_member's_sign": {"agree": 3, "disagree": 0}, "on_each_pair's_order": {"agree": 2, "disagree": 1}, "mean_difference": 0.347, "mean_absolute_difference_as_percent_of_the_mean_size": 18.8, "mean_absolute_difference_in_changes_between_members_as_percent_of_their_mean_size": 91.1}}}, {"quantity": "the largest rise on the whole way from the reactants to the products, any desorption included, in eV", "methods_and_checks": ["Plane-wave PAW DFT on slabs in the DFT code, with no zero-point terms. A learned potential proposed the structures, r²SCAN+rVV10 converged them, and any other method is a single point on those. This sort of step hasn't been checked against measurements. Where 17 of our saddles' energies from the gas were set against experiments, mostly for small molecules on silicon and metals, r²SCAN+rVV10 was off by 0.38 eV on average (70% of their mean size), and too low in 16. On the same structures the error was 0.30 eV (55%) in rev-vdW-DF2, 0.28 eV (51%) in RPBE. RPBE has no dispersion term, so can put a state that dispersion binds, as it does a large adsorbed molecule, far too high. The methods' agreement is therefore also counted without it. A value “on a cluster” is a hybrid's on the slab, corrected to the named method on a cluster that is cut from it, and so isn't independent of that hybrid's."], "members": [{"member": "GeH₄(g) + Cl* → H* + GeH₃Cl(g)", "note": "Its own record lists a doubt.", "r²SCAN+rVV10": 1.77, "CCSD(T) on a cluster": 1.92, "HSE06-D3(BJ)": 1.71, "rev-vdW-DF2": 1.64, "RPBE": 2.32, "ωB97M-V": 1.82}, {"member": "H₂(g) + Cl* → H* + HCl(g)", "r²SCAN+rVV10": 2.1, "CCSD(T) on a cluster": 2.43, "HSE06-D3(BJ)": 2.15, "rev-vdW-DF2": 2.04, "RPBE": 2.18, "ωB97M-V": 2.37}, {"member": "SiH₄(g) + Cl* → H* + SiH₃Cl(g)", "note": "Its own record lists a doubt.", "r²SCAN+rVV10": 1.65, "CCSD(T) on a cluster": 1.82, "HSE06-D3(BJ)": 1.61, "rev-vdW-DF2": 1.59, "RPBE": 2.25, "ωB97M-V": 1.75}], "agreement": {"margin": 0.03, "all methods but CCSD(T) on a cluster and RPBE": {"on_each_member's_sign": {"agree": 3, "disagree": 0}, "on_each_pair's_order": {"agree": 3, "disagree": 0}}, "all methods": {"on_each_member's_sign": {"agree": 3, "disagree": 0}, "on_each_pair's_order": {"agree": 1, "disagree": 2}}, "HSE06-D3(BJ) against r²SCAN+rVV10": {"on_each_member's_sign": {"agree": 3, "disagree": 0}, "on_each_pair's_order": {"agree": 3, "disagree": 0}, "mean_difference": -0.0167, "mean_absolute_difference_as_percent_of_the_mean_size": 2.7, "mean_absolute_difference_in_changes_between_members_as_percent_of_their_mean_size": 24.4}, "rev-vdW-DF2 against r²SCAN+rVV10": {"on_each_member's_sign": {"agree": 3, "disagree": 0}, "on_each_pair's_order": {"agree": 3, "disagree": 0}, "mean_difference": -0.0833, "mean_absolute_difference_as_percent_of_the_mean_size": 4.5, "mean_absolute_difference_in_changes_between_members_as_percent_of_their_mean_size": 15.6}, "ωB97M-V against r²SCAN+rVV10": {"on_each_member's_sign": {"agree": 3, "disagree": 0}, "on_each_pair's_order": {"agree": 3, "disagree": 0}, "mean_difference": 0.14, "mean_absolute_difference_as_percent_of_the_mean_size": 7.6, "mean_absolute_difference_in_changes_between_members_as_percent_of_their_mean_size": 48.9}, "CCSD(T) on a cluster against r²SCAN+rVV10": {"on_each_member's_sign": {"agree": 3, "disagree": 0}, "on_each_pair's_order": {"agree": 3, "disagree": 0}, "mean_difference": 0.217, "mean_absolute_difference_as_percent_of_the_mean_size": 11.8, "mean_absolute_difference_in_changes_between_members_as_percent_of_their_mean_size": 40.0}, "RPBE against r²SCAN+rVV10": {"on_each_member's_sign": {"agree": 3, "disagree": 0}, "on_each_pair's_order": {"agree": 1, "disagree": 2}, "mean_difference": 0.41, "mean_absolute_difference_as_percent_of_the_mean_size": 22.3, "mean_absolute_difference_in_changes_between_members_as_percent_of_their_mean_size": 115.6}}}, {"quantity": "the saddle's energy from the gas, in eV", "methods_and_checks": ["Plane-wave PAW DFT on slabs in the DFT code, with no zero-point terms. A learned potential proposed the structures, r²SCAN+rVV10 converged them, and any other method is a single point on those. This sort of step hasn't been checked against measurements. Where 17 of our saddles' energies from the gas were set against experiments, mostly for small molecules on silicon and metals, r²SCAN+rVV10 was off by 0.38 eV on average (70% of their mean size), and too low in 16. On the same structures the error was 0.30 eV (55%) in rev-vdW-DF2, 0.28 eV (51%) in RPBE. RPBE has no dispersion term, so can put a state that dispersion binds, as it does a large adsorbed molecule, far too high. The methods' agreement is therefore also counted without it. A value “on a cluster” is a hybrid's on the slab, corrected to the named method on a cluster that is cut from it, and so isn't independent of that hybrid's."], "members": [{"member": "GeH₄(g) + Cl* → H* + GeH₃Cl(g)", "note": "Its own record lists a doubt.", "r²SCAN+rVV10": 1.63, "CCSD(T) on a cluster": 1.76, "HSE06-D3(BJ)": 1.52, "rev-vdW-DF2": 1.5, "RPBE": 2.32, "ωB97M-V": 1.66}, {"member": "H₂(g) + Cl* → H* + HCl(g)", "r²SCAN+rVV10": 2.07, "CCSD(T) on a cluster": 2.39, "HSE06-D3(BJ)": 2.1, "rev-vdW-DF2": 2.0, "RPBE": 2.18, "ωB97M-V": 2.33}, {"member": "SiH₄(g) + Cl* → H* + SiH₃Cl(g)", "note": "Its own record lists a doubt.", "r²SCAN+rVV10": 1.54, "CCSD(T) on a cluster": 1.69, "HSE06-D3(BJ)": 1.46, "rev-vdW-DF2": 1.47, "RPBE": 2.25, "ωB97M-V": 1.62}], "agreement": {"margin": 0.03, "all methods but CCSD(T) on a cluster and RPBE": {"on_each_member's_sign": {"agree": 3, "disagree": 0}, "on_each_pair's_order": {"agree": 2, "disagree": 0, "too_close_to_tell": 1}}, "all methods": {"on_each_member's_sign": {"agree": 3, "disagree": 0}, "on_each_pair's_order": {"agree": 0, "disagree": 2, "too_close_to_tell": 1}}, "HSE06-D3(BJ) against r²SCAN+rVV10": {"on_each_member's_sign": {"agree": 3, "disagree": 0}, "on_each_pair's_order": {"agree": 3, "disagree": 0}, "mean_difference": -0.0533, "mean_absolute_difference_as_percent_of_the_mean_size": 4.2, "mean_absolute_difference_in_changes_between_members_as_percent_of_their_mean_size": 26.4}, "rev-vdW-DF2 against r²SCAN+rVV10": {"on_each_member's_sign": {"agree": 3, "disagree": 0}, "on_each_pair's_order": {"agree": 2, "disagree": 0, "too_close_to_tell": 1}, "mean_difference": -0.09, "mean_absolute_difference_as_percent_of_the_mean_size": 5.2, "mean_absolute_difference_in_changes_between_members_as_percent_of_their_mean_size": 11.3}, "ωB97M-V against r²SCAN+rVV10": {"on_each_member's_sign": {"agree": 3, "disagree": 0}, "on_each_pair's_order": {"agree": 3, "disagree": 0}, "mean_difference": 0.123, "mean_absolute_difference_as_percent_of_the_mean_size": 7.1, "mean_absolute_difference_in_changes_between_members_as_percent_of_their_mean_size": 43.4}, "CCSD(T) on a cluster against r²SCAN+rVV10": {"on_each_member's_sign": {"agree": 3, "disagree": 0}, "on_each_pair's_order": {"agree": 3, "disagree": 0}, "mean_difference": 0.2, "mean_absolute_difference_as_percent_of_the_mean_size": 11.5, "mean_absolute_difference_in_changes_between_members_as_percent_of_their_mean_size": 35.8}, "RPBE against r²SCAN+rVV10": {"on_each_member's_sign": {"agree": 3, "disagree": 0}, "on_each_pair's_order": {"agree": 1, "disagree": 2}, "mean_difference": 0.503, "mean_absolute_difference_as_percent_of_the_mean_size": 28.8, "mean_absolute_difference_in_changes_between_members_as_percent_of_their_mean_size": 113.2}}}, {"quantity": "the adsorption energy, in eV", "methods_and_checks": ["Plane-wave PAW DFT on slabs in the DFT code, with no zero-point terms. A learned potential proposed the structures, r²SCAN+rVV10 converged them, and any other method is a single point on those. This sort of step hasn't been checked against measurements. Where 17 of our saddles' energies from the gas were set against experiments, mostly for small molecules on silicon and metals, r²SCAN+rVV10 was off by 0.38 eV on average (70% of their mean size), and too low in 16. On the same structures the error was 0.30 eV (55%) in rev-vdW-DF2, 0.28 eV (51%) in RPBE. RPBE has no dispersion term, so can put a state that dispersion binds, as it does a large adsorbed molecule, far too high. The methods' agreement is therefore also counted without it. A value “on a cluster” is a hybrid's on the slab, corrected to the named method on a cluster that is cut from it, and so isn't independent of that hybrid's."], "members": [{"member": "GeH₄(g) + Cl* → H* + GeH₃Cl(g)", "note": "Its own record lists a doubt.", "r²SCAN+rVV10": -0.14, "CCSD(T) on a cluster": -0.16, "HSE06-D3(BJ)": -0.19, "rev-vdW-DF2": -0.14, "RPBE": 0.07, "ωB97M-V": -0.16}, {"member": "H₂(g) + Cl* → H* + HCl(g)", "r²SCAN+rVV10": -0.03, "CCSD(T) on a cluster": -0.04, "HSE06-D3(BJ)": -0.04, "rev-vdW-DF2": -0.04, "RPBE": 0.0, "ωB97M-V": -0.04}, {"member": "SiH₄(g) + Cl* → H* + SiH₃Cl(g)", "note": "Its own record lists a doubt.", "r²SCAN+rVV10": -0.11, "CCSD(T) on a cluster": -0.13, "HSE06-D3(BJ)": -0.15, "rev-vdW-DF2": -0.11, "RPBE": 0.11, "ωB97M-V": -0.13}], "agreement": {"margin": 0.03, "all methods but CCSD(T) on a cluster and RPBE": {"on_each_member's_sign": {"agree": 2, "disagree": 0, "too_close_to_tell": 1}, "on_each_pair's_order": {"agree": 2, "disagree": 0, "too_close_to_tell": 1}}, "all methods": {"on_each_member's_sign": {"agree": 0, "disagree": 2, "too_close_to_tell": 1}, "on_each_pair's_order": {"agree": 0, "disagree": 2, "too_close_to_tell": 1}}, "HSE06-D3(BJ) against r²SCAN+rVV10": {"on_each_member's_sign": {"agree": 2, "disagree": 0, "too_close_to_tell": 1}, "on_each_pair's_order": {"agree": 2, "disagree": 0, "too_close_to_tell": 1}, "mean_difference": -0.0333, "mean_absolute_difference_as_percent_of_the_mean_size": 35.7, "mean_absolute_difference_in_changes_between_members_as_percent_of_their_mean_size": 36.4}, "rev-vdW-DF2 against r²SCAN+rVV10": {"on_each_member's_sign": {"agree": 2, "disagree": 0, "too_close_to_tell": 1}, "on_each_pair's_order": {"agree": 2, "disagree": 0, "too_close_to_tell": 1}, "mean_difference": -0.00333, "mean_absolute_difference_as_percent_of_the_mean_size": 3.6, "mean_absolute_difference_in_changes_between_members_as_percent_of_their_mean_size": 9.1}, "ωB97M-V against r²SCAN+rVV10": {"on_each_member's_sign": {"agree": 2, "disagree": 0, "too_close_to_tell": 1}, "on_each_pair's_order": {"agree": 2, "disagree": 0, "too_close_to_tell": 1}, "mean_difference": -0.0167, "mean_absolute_difference_as_percent_of_the_mean_size": 17.9, "mean_absolute_difference_in_changes_between_members_as_percent_of_their_mean_size": 9.1}, "CCSD(T) on a cluster against r²SCAN+rVV10": {"on_each_member's_sign": {"agree": 2, "disagree": 0, "too_close_to_tell": 1}, "on_each_pair's_order": {"agree": 2, "disagree": 0, "too_close_to_tell": 1}, "mean_difference": -0.0167, "mean_absolute_difference_as_percent_of_the_mean_size": 17.9, "mean_absolute_difference_in_changes_between_members_as_percent_of_their_mean_size": 9.1}, "RPBE against r²SCAN+rVV10": {"on_each_member's_sign": {"agree": 0, "disagree": 2, "too_close_to_tell": 1}, "on_each_pair's_order": {"agree": 0, "disagree": 2, "too_close_to_tell": 1}, "mean_difference": 0.153, "mean_absolute_difference_as_percent_of_the_mean_size": 164.3, "mean_absolute_difference_in_changes_between_members_as_percent_of_their_mean_size": 172.7}}}, {"quantity": "the reaction energy, in eV", "methods_and_checks": ["Plane-wave PAW DFT on slabs in the DFT code, with no zero-point terms. A learned potential proposed the structures, r²SCAN+rVV10 converged them, and any other method is a single point on those. This sort of step hasn't been checked against measurements. Where 17 of our saddles' energies from the gas were set against experiments, mostly for small molecules on silicon and metals, r²SCAN+rVV10 was off by 0.38 eV on average (70% of their mean size), and too low in 16. On the same structures the error was 0.30 eV (55%) in rev-vdW-DF2, 0.28 eV (51%) in RPBE. RPBE has no dispersion term, so can put a state that dispersion binds, as it does a large adsorbed molecule, far too high. The methods' agreement is therefore also counted without it. A value “on a cluster” is a hybrid's on the slab, corrected to the named method on a cluster that is cut from it, and so isn't independent of that hybrid's."], "members": [{"member": "GeH₄(g) + Cl* → H* + GeH₃Cl(g)", "note": "Its own record lists a doubt.", "r²SCAN+rVV10": 0.22, "CCSD(T) on a cluster": 0.21, "HSE06-D3(BJ)": 0.25, "rev-vdW-DF2": 0.2, "RPBE": -0.05, "ωB97M-V": 0.21}, {"member": "H₂(g) + Cl* → H* + HCl(g)", "r²SCAN+rVV10": 0.74, "CCSD(T) on a cluster": 0.67, "HSE06-D3(BJ)": 0.72, "rev-vdW-DF2": 0.73, "RPBE": 0.42, "ωB97M-V": 0.7}, {"member": "SiH₄(g) + Cl* → H* + SiH₃Cl(g)", "note": "Its own record lists a doubt.", "r²SCAN+rVV10": -0.05, "CCSD(T) on a cluster": -0.06, "HSE06-D3(BJ)": 0.0, "rev-vdW-DF2": -0.03, "RPBE": -0.27, "ωB97M-V": -0.05}], "agreement": {"margin": 0.03, "all methods but CCSD(T) on a cluster and RPBE": {"on_each_member's_sign": {"agree": 2, "disagree": 0, "too_close_to_tell": 1}, "on_each_pair's_order": {"agree": 3, "disagree": 0}}, "all methods": {"on_each_member's_sign": {"agree": 1, "disagree": 1, "too_close_to_tell": 1}, "on_each_pair's_order": {"agree": 3, "disagree": 0}}, "HSE06-D3(BJ) against r²SCAN+rVV10": {"on_each_member's_sign": {"agree": 2, "disagree": 0, "too_close_to_tell": 1}, "on_each_pair's_order": {"agree": 3, "disagree": 0}, "mean_difference": 0.02, "mean_absolute_difference_as_percent_of_the_mean_size": 9.9, "mean_absolute_difference_in_changes_between_members_as_percent_of_their_mean_size": 8.9}, "rev-vdW-DF2 against r²SCAN+rVV10": {"on_each_member's_sign": {"agree": 2, "disagree": 0, "too_close_to_tell": 1}, "on_each_pair's_order": {"agree": 3, "disagree": 0}, "mean_difference": -0.00333, "mean_absolute_difference_as_percent_of_the_mean_size": 5.0, "mean_absolute_difference_in_changes_between_members_as_percent_of_their_mean_size": 5.1}, "ωB97M-V against r²SCAN+rVV10": {"on_each_member's_sign": {"agree": 3, "disagree": 0}, "on_each_pair's_order": {"agree": 3, "disagree": 0}, "mean_difference": -0.0167, "mean_absolute_difference_as_percent_of_the_mean_size": 5.0, "mean_absolute_difference_in_changes_between_members_as_percent_of_their_mean_size": 5.1}, "CCSD(T) on a cluster against r²SCAN+rVV10": {"on_each_member's_sign": {"agree": 3, "disagree": 0}, "on_each_pair's_order": {"agree": 3, "disagree": 0}, "mean_difference": -0.03, "mean_absolute_difference_as_percent_of_the_mean_size": 8.9, "mean_absolute_difference_in_changes_between_members_as_percent_of_their_mean_size": 7.6}, "RPBE against r²SCAN+rVV10": {"on_each_member's_sign": {"agree": 2, "disagree": 1}, "on_each_pair's_order": {"agree": 3, "disagree": 0}, "mean_difference": -0.27, "mean_absolute_difference_as_percent_of_the_mean_size": 80.2, "mean_absolute_difference_in_changes_between_members_as_percent_of_their_mean_size": 12.7}}}]}